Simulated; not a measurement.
{"formula": "AlAs", "space_group": "F-43m", "property": "relaxed structure and ground state", "method": {"name": "vdW-DF-cx", "program": "VASP 6.6.1", "in_general": "The crystal is relaxed with density functional theory in VASP, a plane-wave PAW code, using vdW-DF-cx, a nonlocal van der Waals functional, with spin. DFT starts from a learned potential's guess (PET-MAD or PET-OMat) where that lies near the starting structure, and from the starting structure too where the guess goes far. A few collinear magnetic orders are tried wherever a moment survives, and the relaxation keeps the starting symmetry unless such an order lowers it. All this is at 0 K, for perfectly ordered crystals, without zero-point energy, spin–orbit coupling or a Hubbard U. VASP gives the energies, forces and stresses, and our own optimiser moves the atoms and the cell, with the stress corrected for the finite cutoff."}, "structure": {"cell": {"a": 5.684}, "sites": [["Al", "4a", 0, 0, 0], ["As", "4c", 0.25, 0.25, 0.25]], "relaxed_in": "vdW-DF-cx", "starting_structure": "a measured one from the Crystallography Open Database", "before_relaxation": {"space_group": "F-43m", "cell": {"a": 5.661}, "sites": [["Al", "4a", 0, 0, 0], ["As", "4c", 0.25, 0.25, 0.25]]}}, "values": {"volume_Å3_per_atom": 22.95, "density_g_per_cm3": 3.69, "formation_energy_eV_per_atom": -0.479, "band_gap_eV": 1.44, "least_direct_gap_eV": 1.99, "magnetic_order": "none"}, "measured": ["Measured at an unlisted temperature: a = 5.661 Å (Leszczynski et al., Crystal Research and Technology 27, 97, 1992; COD 1540257). The relaxed volume is 1.2% larger."], "notes_on_the_results": {"notes": ["Relaxed AlAs: space group F-43m, 2 atoms in the primitive cell, 22.95 Å³ per atom, 3.69 g/cm³", "Neighbours: Al has 4 As at 2.46 Å [AlAs₄ tetrahedron]. As has 4 Al at 2.46 Å.", "Formation energy: −0.479 eV per atom, from fcc Al (space group Fm-3m) and grey As (space group R-3m).", "Magnetism: no moments survive from a start with parallel spins.", "Band gap (vdW-DF-cx): 1.44 eV, indirect, from Γ to X. The least direct gap is 1.99 eV, at Γ."]}, "run_times": {"this_calculation": ["VASP, vdW-DF-cx single point, 2 runs (2 atoms): 9 s (432 k-points) and 11 s (5×5×5 k-mesh, spin-polarised, light settings) on 16 vCPUs (AMD EPYC).", "The learned potential PET-OMat, finite-difference Hessian to precondition DFT's relaxation (2 atoms): 10 s on 4 vCPUs (AMD EPYC).", "VASP, vdW-DF-cx relaxation (2 atoms, 5×5×5 k-mesh, 3 steps): 12 s on 16 vCPUs (AMD EPYC).", "VASP, vdW-DF-cx single point with band energies (2 atoms, 6×6×6 k-mesh, bands at 85 k-points): 35 s on 16 vCPUs (AMD EPYC).", "Together these used 19 vCPU-minutes."]}}